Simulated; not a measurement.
{"formula": "ZrRhIn", "space_group": "P-62m", "property": "orbital make-up of the electronic states", "method": {"name": "r²SCAN, with Löwdin's projections of the states", "program": "our DFT code", "known_error": "In our tests on 61 crystals, our DFT code and VASP agreed within 0.05 eV on a centre and 1 point on a share nine times in ten, but another choice of orbitals often changes a share by 10 to 60% of itself, and typically moves a centre by 0.1 eV, or by 0.3 for an early metal's d and 0.7 for a metal's p."}, "notes": ["Our DFT code projects the states on free atoms' orbitals, made orthogonal by Löwdin's method, and our own script averages over energy, so counts and shares are approximate.", "A shell's centre is the mean energy of the middle 80% of its filled states, over all its element's atoms, and its marks are the means around their 10% and 90% points. Its count includes its share of the bonds, so a formally empty shell has one too.", "Energies are from the Fermi level, and states are counted down to −12 eV, or −17 for Zr 4d, In 5s and In 5p. A shell may have gaps between its marks, so its centre is a mean and needn't be a level. Weight in a distant band can pull a mark far out, and the centre too.", "Densities of states are of both spins, and are converged to about 5%, except beside narrow peaks and in dips. Those at the Fermi level are averaged over about 0.1 eV, so beside a steep edge they take in its tail.", "The rest of the states lies in shells that aren't named, such as most elements' outer s, or in no orbital, as between the atoms. Most metals' empty p shells aren't projected on, so their neighbours' counts and shares take in part of that weight.", "These states are calculated without spin–orbit coupling, which would split In 5p."], "structure": {"cell": {"a": 7.611, "c": 3.376}, "sites": [["Zr", "3f", 0.395, 0, 0], ["Rh", "1a", 0, 0, 0], ["Rh", "2d", "1/3", "2/3", 0.5], ["In", "3g", 0.7258, 0, 0.5]], "relaxed_in": "r²SCAN", "starting_structure": "a calculated one from the Alexandria database"}, "values": {"filled_shells": {"Zr 4d": {"electrons_per_atom": 2.9, "centre_eV": -2.18, "lower_mark_eV": -4.9, "upper_mark_eV": -0.3}, "Rh 4d": {"electrons_per_atom": 8.3, "centre_eV": -2.59, "lower_mark_eV": -3.9, "upper_mark_eV": -1.3}, "In 5s": {"electrons_per_atom": 1.1, "centre_eV": -6.24, "lower_mark_eV": -7.9, "upper_mark_eV": -2.4}, "In 5p": {"electrons_per_atom": 2.3, "centre_eV": -2.73, "lower_mark_eV": -5.7, "upper_mark_eV": -0.4}}, "states_at_the_fermi_level_per_eV_per_atom": 0.69, "mean_states_per_eV_per_atom_in_ranges_from_the_fermi_level": {"−1.5 to 0 eV": 0.65, "−0.3 to 0 eV": 0.73, "0 to 0.3 eV": 0.43, "0 to 1.5 eV": 0.49}, "shares_at_the_fermi_level_percent": {"Zr 4d": 39, "In 5p": 27, "Rh 4d": 26, "In 5s": 1, "the rest": 6}, "states_at_the_fermi_level_per_eV_per_atom_of_its_element": {"Zr 4d": 0.82, "Rh 4d": 0.54, "In 5s": 0.021, "In 5p": 0.57}}, "ground_state": {"method": "r²SCAN", "program": "our DFT code", "energy_above_hull_meV_per_atom": 28, "magnetic_order": "none"}, "notes_on_the_results": {"notes": ["Within 1.5 eV of the Fermi level the density of states, per eV and atom and averaged over about 0.1 eV, is highest (0.90) at −0.75 eV. It stays above half of that from −1.08 to +0.13 eV. Within 1.5 eV of the Fermi level it is lowest (0.26) at +1.35 eV."]}, "run_times": {"this_property": ["Our DFT code, r²SCAN single point with density of states (9 atoms, 396 k-points, 1,900-point k-mesh for the density of states): 26 s on 16 vCPUs (AMD EPYC)."]}}